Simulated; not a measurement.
{"material": "amorphous Ta₈₀Bi₂₀ oxide", "nominal_atomic_percent": {"Bi": 6.06, "O": 69.7, "Ta": 24.24}, "how_its_cells_were_made": "The learned potential PET-MAD-S 1.6 cooled 6 melts of about 99 atoms (starting temperature 4000 to 4400 K) at 87 to 96 K/ps, with its pressure corrected to DFT's, to 45% of their starting temperature, and then to 300 K in a few ps. VASP, in r²SCAN+rVV10 without spin, then relaxed each glass's atoms and volume at 0 K. Springs kept the hot anions from pairing. So fast a quench leaves more disorder than a real glass has, and the composition may really crystallise or unmix.", "cell": "Number 2 of 6. One cell's values scatter about the glass's.", "atoms_in_the_cell": {"Bi": 6, "O": 69, "Ta": 24}, "structure": {"method": "A learned potential's quench, last relaxed in r²SCAN+rVV10 by our DFT code.", "cubic_cell_side_angstrom": 11.161, "positions_angstrom": {"Bi": [[6.27, 2.5, 1.47], [7.29, 3.56, 9.07], [9.38, 7.79, 0.04], [6.8, 1.41, 4.84], [5.48, 8.53, 9.43], [1.98, 6.0, 5.51]], "O": [[10.13, 9.45, 6.39], [0.28, 4.14, 9.78], [8.97, 2.03, 7.9], [9.06, 0.59, 5.42], [3.25, 6.29, 3.87], [10.16, 6.02, 5.65], [7.63, 9.4, 6.06], [4.34, 1.36, 0.46], [9.94, 2.95, 0.91], [9.13, 8.12, 4.12], [3.3, 2.32, 5.24], [2.98, 3.48, 10.28], [4.0, 8.79, 4.41], [7.06, 10.29, 3.96], [5.69, 7.61, 6.2], [5.69, 2.12, 6.6], [2.26, 11.02, 4.84], [4.31, 9.3, 7.84], [0.83, 6.19, 0.22], [8.8, 5.63, 3.51], [1.29, 4.16, 4.63], [0.88, 1.54, 9.76], [7.12, 4.51, 1.87], [7.55, 5.28, 7.04], [3.47, 9.09, 10.4], [9.1, 3.33, 5.4], [5.25, 1.92, 3.38], [7.98, 1.93, 2.82], [6.7, 1.6, 9.44], [6.21, 8.13, 3.53], [0.84, 7.28, 4.23], [8.28, 1.04, 0.29], [4.86, 6.42, 8.31], [5.0, 11.05, 5.15], [6.99, 9.94, 8.47], [2.41, 2.08, 2.77], [1.39, 10.39, 8.72], [9.25, 10.61, 9.2], [4.29, 3.8, 1.61], [10.51, 7.74, 1.85], [2.64, 7.99, 1.64], [6.68, 5.59, 4.71], [10.93, 10.18, 4.08], [0.33, 3.11, 7.23], [1.96, 7.42, 8.98], [3.7, 10.83, 2.5], [8.86, 10.5, 2.54], [10.76, 0.2, 0.78], [10.74, 1.98, 3.27], [1.77, 8.79, 6.48], [2.34, 11.13, 0.33], [5.15, 6.28, 2.12], [8.79, 7.78, 8.55], [5.15, 8.88, 1.38], [2.87, 4.4, 8.04], [5.56, 10.58, 10.34], [5.71, 4.35, 10.44], [5.44, 4.08, 8.0], [0.26, 0.62, 6.55], [6.1, 11.08, 1.6], [2.96, 1.9, 7.95], [3.57, 6.29, 10.69], [7.73, 9.58, 0.18], [1.34, 3.6, 1.16], [4.29, 4.8, 5.89], [9.31, 5.62, 11.15], [0.69, 8.96, 10.83], [7.71, 7.5, 1.6], [11.03, 5.01, 2.5]], "Ta": [[4.24, 10.52, 0.64], [9.45, 1.26, 1.81], [8.74, 9.37, 7.78], [0.76, 10.25, 5.65], [6.92, 6.07, 2.71], [2.03, 7.54, 11.03], [5.7, 5.77, 6.64], [0.79, 10.93, 10.58], [0.82, 3.33, 3.06], [10.43, 6.8, 3.4], [3.1, 2.72, 0.91], [1.49, 3.0, 8.72], [8.62, 5.14, 5.39], [10.03, 1.99, 6.5], [4.18, 4.95, 9.54], [5.73, 9.2, 5.11], [4.04, 7.63, 2.86], [7.49, 11.16, 10.03], [3.63, 0.86, 3.97], [7.01, 9.52, 2.01], [2.49, 9.01, 8.21], [4.06, 2.95, 6.81], [10.8, 4.57, 0.33], [9.02, 9.93, 4.56]]}}, "density": {"method": "The volume that VASP's r²SCAN+rVV10 gave after the learned potential's quench.", "known_error": "It was 4% from the measured density (root mean square) in 45 oxide glasses and dense films.", "g_per_cm3": 8.0}, "thermal_conductivity": {"method": "Calculated by the harmonic theory of Allen and Feldman, in r²SCAN+rVV10 without spin, by our plane-wave PAW DFT code. That relaxed the cell's atoms again at its volume, to 0.003 eV/Å, and found its force constants by perturbation theory, at 500 eV and Γ. They were interpolated to 4×4×4 wavevectors, with the long-ranged forces of the Born charges. A mode's diffusivity sums its couplings to the others by the heat flux, and we gave that sum's delta function a Gaussian's standard deviation of 1.1 meV, which is four spacings of the lower half of the modes. The modes have Bose–Einstein statistics, and the structure is frozen at every temperature. Anharmonicity, the long free paths of sound waves, any electrons' heat and a film's interfaces are left out.", "known_error": "It usually reads low, and it failed its check on films. For about 55 bulk oxide glasses at room temperature, it gave a median 0.8 of the measured value, and 0.65 to 1.1 for eight in ten. About a quarter of those were measured as diffusivities, which we multiplied by our own heat capacities. For 19 oxide and nitride films the median was 0.8 too, but that range was 0.5 to 1.6, and it predicted the changes between one laboratory's films no better than assuming none. In–Zn and In–Ga–Zn oxides read 0.45 to 0.75, and no oxide of Hf or Zr could be checked. Other temperatures are nearly unchecked, and the cold values can be much lower still, as Si₃N₄'s was at 100 K.", "at_300_k_w_per_m_k": 0.655, "along_x_y_and_z_at_300_k_w_per_m_k": [0.678, 0.663, 0.623], "by_temperature_w_per_m_k": {"100 K": 0.335, "150 K": 0.453, "200 K": 0.541, "250 K": 0.607, "300 K": 0.655, "400 K": 0.717, "500 K": 0.754, "600 K": 0.776}}, "dielectric_response": {"method": "Perturbation theory in r²SCAN+rVV10 by our DFT code, on a shifted 2×2×2 mesh, with the ions' part from the harmonic modes at Γ. One soft mode can dominate that part in a cell.", "known_error": "These weren't themselves checked against measurements. In 356 oxide cells both constants were a median 2% above those of a method in VASP, whose static constant erred by about 25% against measured oxides. That one was 1.6 to 1.8 times too high for five of nine films with much La or Zr, and only 0.4 to 0.6 of the four highest measured constants, those of Nb₂O₅, SrTa₂O₆, LaLuO₃ and a bismuth borate.", "electronic_dielectric_constant": 4.53, "static_dielectric_constant": 24.4, "mean_born_charges_e": {"Bi": 4.48, "O": -2.51, "Ta": 6.08}}, "run_times": ["r²SCAN+rVV10 relaxation, perturbation theory with a field and Allen–Feldman sums in our DFT code (99 atoms): 621 s on 16 vCPUs (AMD EPYC)."]}